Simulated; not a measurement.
{"formula": "Na2InUBr8", "space_group": "P2/m", "property": "magnetic ground state among collinear orders", "method": {"name": "r²SCAN+U (U = 1 eV on uranium)", "program": "dft", "known_error": "On oxides and halides of Ce and uranium we have tested it on only two measured magnets, which are too few to give its error."}, "notes": ["The moments are spins alone, and a site's is that within a sphere whose radius is about 0.4 of its atom's shortest bond.", "The values with spin–orbit coupling rest on a further run, with no atom moved and the spins started along c. All the others leave it out. A small change in an actinide's spin doesn't show that the coupling matters little.", "The moments on uranium are the spins alone, without the orbital moment, which opposes the spin and is usually as large or larger. The real moments on uranium, and their order, may be quite different, or they may vanish.", "The ground state's two gaps alone don't show whether spin–orbit coupling has inverted the bands.", "In our tests on UO₂, CeO₂ and CeF₃, the gap in r²SCAN+U was about 1 to 3 eV too narrow (against the measured gaps in Chen and Kaltsoyannis, J. Phys. Chem. C 126, 11426, 2022; Lukens et al., Chemical Science, 2023; and Itoh et al., Journal of Luminescence, 2009).", "With spin–orbit coupling a gap in r²SCAN+U is usually too narrow, unless the bands are inverted, so it needn't be nearer the real one than the gap without."], "caution": "Some of these results are doubtful; see the notes after them.", "structure": {"cell": {"a": 6.651, "b": 8.572, "c": 6.898, "beta": 93.34}, "sites": [["Na", "2i", 0, 0.2427, 0], ["In", "1g", 0.5, 0, 0.5], ["U", "1h", 0.5, 0.5, 0.5], ["Br", "2m", 0.2624, 0, 0.1812], ["Br", "2n", 0.2384, 0.5, 0.1557], ["Br", "4o", 0.2705, 0.2331, 0.652]], "relaxed_in": "r²SCAN+U (U = 1 eV on uranium)", "starting_structure": "a calculated one from the Alexandria database"}, "values": {"magnetic_order": "ferromagnetic", "kind_of_order_is_decided_in_this_method": false, "net_moment_μB_per_formula_unit": 3.0, "magnetisation_T": 0.089, "site_moments_μB": {"U": 2.76}, "with_spin_orbit": {"sizes_of_spin_moments_μB": {"U": 2.65}, "net_spin_moment_μB_per_formula_unit": 2.9}, "without_it_on_the_same_k_points": {"sizes_of_spin_moments_μB": {"U": 2.76}, "net_spin_moment_μB_per_formula_unit": 3.0}, "list_of_orders": [{"order": "spins opposed in all of the U–U pairs at 6.65 Å, none at 6.90 Å and none at 8.57 Å", "energy_meV_per_magnetic_atom": -2.1}, {"order": "spins opposed in all of the U–U pairs at 6.65 Å, none at 6.90 Å and all at 8.57 Å", "energy_meV_per_magnetic_atom": -2.1}, {"order": "spins opposed in all of the U–U pairs at 6.65 Å, all at 6.90 Å and all at 8.57 Å", "energy_meV_per_magnetic_atom": -2.0}, {"order": "spins opposed in none of the U–U pairs at 6.65 Å, all at 6.90 Å and all at 8.57 Å", "energy_meV_per_magnetic_atom": -1.9}, {"order": "parallel spins", "energy_meV_per_magnetic_atom": 0}]}, "ground_state": {"method": "r²SCAN+U", "program": "dft", "energy_above_hull_meV_per_atom": 49}, "notes_on_the_results": {"notes": ["By their coarse meshes of k-points, the list's energies can be several meV off.", "The crystal's relaxation moved far from the starting structure.", "The magnetic order is undecided, since the lowest states are too close to rank with confidence. One of them has opposed spins and no net moment, and the values are for another.", "No state is clearly lower than this one, of those found from nine collinear starts. The list's distances and energies, per U, are from rougher runs with fewer k-points, on the structure relaxed from parallel spins. With the full k-points, and relaxed only where that promised a gain, the best other state lies 0.1 meV per U lower. That is so slight that parallel spins are shown by convention. The list leaves out further states, from −1.9 up.", "The electrons with a U may settle in several states, and this is the lowest that a search found in this cell."]}}